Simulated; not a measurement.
{"step": "CH3C(CH)CH2* → CH3C(CH)CH* + H*", "face": "W(110)", "about": "Part of a network of reactions for the thermal atomic layer deposition of W on itself. The slab was cut from the crystal at rev-vdW-DF2's lattice (a = 3.172 Å), and is 6.7 Å thick, with its lowest 50% of atoms held. In rev-vdW-DF2's tests of this slab with Cl, CO and an adatom, a finer k-mesh than the energies' moved an energy of adsorption by up to 0.04 eV (2.1%), a wider cell (where the site was the same) by 0.010 eV (0.5%), and more held layers by 0.02 eV (0.8%), where the percentages are of those energies' mean size.", "method": "Plane-wave PAW DFT in our DFT code. rev-vdW-DF2 made the structures and vibrations, from starts that learned potentials proposed, and r²SCAN+rVV10, optB88-vdW and RPBE are single points on those structures. optB88-vdW is close kin to rev-vdW-DF2, so their agreement shows little, and RPBE has no dispersion, so it binds large fragments too weakly. A star marks what is adsorbed. Each fragment is alone in its cell on a clean face, where a film that grows is crowded and rough. Energies are electronic, with no zero-point energy unless they say so. The slab is W64, with its lowest 32 atoms held, in a cell of 1.14 nm² by 25 Å, with a dipole correction. Its k-mesh is 3×3 for structures and 3×3 for energies, which are extrapolated from a Gaussian smearing of 0.2 eV. Each energy had a search for lower electronic states. rev-vdW-DF2's also tested for a magnet, and the other methods have spin only where it found one. Wavenumbers are with the slab held still, so by the reduced mass the stretch of a bond to one of its atoms is too low, by up to about half where that atom is much the lighter. Reactants and products are each at their lowest found, and apart, from runs that aren't among those timed here. Atoms count as bonded within 1.22 times the sum of their covalent radii plus 0.1 Å, and hollows of different stacking aren't told apart.", "search": "The learned potential PET-MAD began 18 scans and 40 guesses with the bonds half made, and refined the lowest, which it also tried at 24 other places. Another learned potential climbed from 32 copies of the lowest tops. DFT tried 3 of the lowest paths, and a lower one may exist. Moves between sites and conformers are taken to be faster than the step. One calculator jumped between all these structures, which is the likely cause of any warning on its trajectory's energy.", "known_errors": ["Against 15 barriers of small molecules on Ru, Rh, Ir and NiAl, derived from measurements (three are those of functionals that match molecular beams, one of them RPBE), the mean absolute error was 0.41 eV (46% of the mean size) in rev-vdW-DF2, 0.50 (55%) in r²SCAN+rVV10, 0.35 (39%) in optB88-vdW and 0.16 (18%) in RPBE. On average rev-vdW-DF2 put the 7 from the gas 0.56 eV (77%) too low, the 5 splittings on the surface 0.29 eV (31%) too low and the 3 recombinations 0.28 eV (22%) too high. In rev-vdW-DF2, 29 differences between them of over 0.2 eV (0.87 on average) were 58% off, and 86% had the right sign. So rev-vdW-DF2 missed our pass mark (0.2 eV and 25%, with differences under 50% off and 85% right in sign). RPBE met it. Trends between faces are barely tested. No measured case had a halogen, a precursor or a large ligand, or was on Mo or a silicide.", "A random 162 steps were searched again on PET-MAD alone, about three times as hard and from another seed. In rev-vdW-DF2 its top was over 0.1 eV lower (about 14% of a typical barrier) in 24, and that much higher in 11. Only 10 of the lower ones were converged saddles that lead to the products, and those were at most 0.5 eV lower.", "As a test of the program alone, VASP made r²SCAN+rVV10 single points on the same structures for 1099 steps of smaller fragments without spin. Its barriers differed from our DFT code's by a mean 0.004 eV (0.6% of their mean size), and by at most 0.03."], "outcome": "The top is a saddle that was converged on DFT's forces, with a negative curvature along its mode. DFT relaxations from its two sides gave the structures before and after it. Those could stop at 0.05 eV/Å, so either may be a shelf and no true minimum.", "top_above_the_reactants_eV": {"rev-vdW-DF2": 0.33, "r²SCAN+rVV10": 0.32, "optB88-vdW": 0.36, "RPBE": 0.36, "range": "0.04 eV, 12% of their mean size (0.04 eV without RPBE)"}, "reaction_energy_eV": {"rev-vdW-DF2": -0.54, "r²SCAN+rVV10": -0.64, "optB88-vdW": -0.52, "RPBE": -0.53, "range": "0.12 eV, 22% of their mean size (0.12 eV without RPBE)", "signs": "agree"}, "rates": {"about": "By transition-state theory, at kT/h over the highest in free energy of the top and the two sides, with no tunnelling, diffusion or count of equivalent paths. Where two fragments meet, a constant is per site, and is to be multiplied by both coverages. The adsorbate's atoms vibrate harmonically on a rigid slab, with imaginary modes and those under 50 cm⁻¹ raised to that, which understates the entropy of what is loosely bound.", "°C": [200, 300, 400], "forward": {"rev-vdW-DF2_zero_point_change_to_the_top_eV": -0.15, "rev-vdW-DF2_prefactor_over_the_top_at_300_°C_per_s": "1.7e+13", "log10_rate_constant_per_s": {"rev-vdW-DF2": [11.3, 11.7, 12.0], "r²SCAN+rVV10": [11.3, 11.7, 12.0], "optB88-vdW": [10.9, 11.4, 11.8], "RPBE": [10.9, 11.4, 11.8], "range": [0.4, 0.3, 0.2], "range_without_RPBE": [0.4, 0.3, 0.2]}}, "backward": {"rev-vdW-DF2_zero_point_change_to_the_top_eV": -0.04, "rev-vdW-DF2_prefactor_over_the_top_at_300_°C_per_s": "1.1e+13", "log10_rate_constant_per_s": {"rev-vdW-DF2": [4.2, 5.8, 6.9], "r²SCAN+rVV10": [3.1, 4.9, 6.2], "optB88-vdW": [4.0, 5.6, 6.8], "RPBE": [3.9, 5.6, 6.7], "range": [1.1, 0.9, 0.7], "range_without_RPBE": [1.1, 0.9, 0.7]}}}, "in_rev-vdW-DF2": {"apart": {"CH3C(CH)CH2*": "C to 3 W; H to 1 W (×2); C to 1 W; C to 2 W", "CH3C(CH)CH*": "C to 3 W (×2); C to 1 W", "H*": "H to 3 W"}, "along_the_path": {"before": {"eV_against_the_top_on_the_structures_mesh": -0.31, "parting_C4–H6_Å": 1.17, "bonded": "C to 3 W (×2); C to 1 W; H to 1 W"}, "top": {"eV_against_the_top_on_the_structures_mesh": 0.0, "parting_C4–H6_Å": 1.63, "bonded": "C to 3 W (×2); C to 1 W; H to 1 W"}, "after": {"eV_against_the_top_on_the_structures_mesh": -0.88, "parting_C4–H6_Å": 2.73, "bonded": "C to 3 W (×2); C to 1 W; H to 1 W; H to 3 W"}}, "at_the_top": {"bonds_to_the_slab_Å": {"C1–W(s)": [2.16, 2.25, 2.56], "C3–W(s)": [2.25], "C4–W(s)": [2.27, 2.31, 2.34], "H6–W(s)": [1.8]}, "own_bonds_Å": {"C1–C3": 1.45, "C3–C4": 1.45, "C3–C7": 1.5}, "bader_charge_e": -1.38, "bader_charges_e": {"C1": -0.64, "C3": -0.11, "C4": -0.57, "C7": 0.03}, "work_function_eV": {"clean": 5.02, "with_it": 4.5}, "d_band_centre_of_the_bonded_atoms_when_clean_eV": 0.0, "largest_move_of_a_slab_atom_Å": 0.12, "wavenumbers_cm-1": "893i 126 140 184 222 271 312 378 387 527 577 601 739 795 833 971 999 1045 1050 1249 1287 1352 1426 1427 1717 2718 2761 2926 2989 3019", "structure_Å": "C1 0.00 0.00 1.62; H2 -0.04 0.97 2.18; C3 0.93 -0.94 2.20; C4 0.98 -2.27 1.61; H5 1.66 -2.95 2.19; H6 -0.58 -2.72 1.79; C7 1.74 -0.61 3.43; H8 2.00 0.46 3.46; H9 2.68 -1.19 3.46; H10 1.16 -0.85 4.34; W(s) -1.40 -0.58 0.08; W(s) 1.47 -0.65 0.04; W(s) 0.49 1.95 0.03; W(s) -0.41 -3.19 0.07; W(s) 2.37 -3.26 0.03"}}, "run_times": ["a search for a fragment's poses with the learned potential PET-MAD (74 atoms): 252 s on 16 vCPUs (AMD EPYC).", "a search for a step's saddles with the learned potential PET-MAD (74 atoms): 631 s on 16 vCPUs (Intel Xeon).", "rev-vdW-DF2 search for a saddle and its ends in our DFT code, with the learned potential PET-MAD choosing the steps (74 atoms): 1,111 s on 16 vCPUs (AMD EPYC).", "rev-vdW-DF2 relaxation of a slab in our DFT code (64 atoms): 78 s on 16 vCPUs (Intel Xeon).", "rev-vdW-DF2 single point on a slab in our DFT code, with a search for lower electronic states, 3 runs (64 to 74 atoms): 122 to 326 s each on 16 vCPUs (AMD EPYC, Intel Xeon).", "r²SCAN+rVV10 single point on a slab in our DFT code, with a search for lower electronic states, 2 runs (64 to 74 atoms): 151 to 389 s each on 16 vCPUs (AMD EPYC).", "optB88-vdW single point on a slab in our DFT code, with a search for lower electronic states, 2 runs (64 to 74 atoms): 45 to 152 s each on 16 vCPUs (AMD EPYC, Intel Xeon).", "RPBE single point on a slab in our DFT code, with a search for lower electronic states, 2 runs (64 to 74 atoms): 29 to 156 s each on 16 vCPUs (AMD EPYC, Intel Xeon).", "searches for saddles and their ends with a learned potential, and not DFT (74 atoms): 13 s on one shared H100.", "rev-vdW-DF2 force constants of an adsorbate by finite differences in our DFT code, 2 runs (74 atoms): 993 to 1,481 s each on 16 vCPUs (AMD EPYC)."]}